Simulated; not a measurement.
{"formula": "Ba3SrMo4O16", "space_group": "P1", "property": "Seebeck coefficient against doping and temperature", "of": {"carriers": "holes"}, "method": {"name": "Boltzmann equation at a constant relaxation time, on r²SCAN's bands with spin–orbit coupling", "program": "The DFT code and BoltzTraP2 26.3.1", "known_error": "In our only tests with gaps over 1 eV in r²SCAN, on three oxides and TiCoSb, whose gaps reach 2.2 eV, it fell short of all 14 measured coefficients, typically by a third. Our checks add no k-points between the lines that a note describes, so a value can occasionally be off by several times what they show, above all where many bands cross near an edge, as in a supercell."}, "notes": ["Each mass is that of one parabolic band with as many holes and the same conductivity or Seebeck coefficient.", "The values without an axis are for grains of all orientations side by side. In so low a symmetry the axes are the conductivity's principal ones, which are found anew at each doping and temperature.", "While one sign of carrier conducts, the coefficient depends on how the relaxation time changes with energy, and not on its length. The second set of values has scattering in proportion to the density of states, which in doped crystals missed measurements by more, nearly always falling short, and sometimes had the wrong sign.", "Doping only moves the Fermi level in the static crystal's bands, which is crude at 10²¹ per cm³. Phonon drag and polarons are left out, and whether the crystal can be so doped or so heated isn't calculated.", "The remaining notes are on the crystal's structure and ground state.", "In a wide-gap oxide of Ti, V, Nb, Ta, Mo or W, the gap in r²SCAN is typically 0 to 15% below the measured edge of absorption, by our tests."], "caution": "Some of these results are doubtful; see the notes after them.", "values": {"net_doping_per_cm3": [1e+18, 1e+19, 1e+20, 1e+21], "seebeck_coefficient_microvolt_per_K": {"300 K": [751, 553, 356, 165], "600 K": [816, 618, 419, 222], "900 K": [852, 654, 456, 258]}, "seebeck_coefficient_with_scattering_by_density_of_states_microvolt_per_K": {"300 K": [682, 484, 289, 114], "600 K": [774, 576, 378, 184], "900 K": [821, 623, 425, 228]}, "seebeck_coefficient_by_axis_microvolt_per_K": {"best conducting": {"300 K": [760, 562, 365, 175], "600 K": [822, 623, 425, 226], "900 K": [851, 653, 454, 255]}, "second": {"300 K": [739, 541, 344, 154], "600 K": [null, null, null, null], "900 K": [null, null, null, null]}, "third": {"300 K": [751, 553, 355, 161], "600 K": [820, 622, 424, 228], "900 K": [870, 672, 473, 277]}}, "conductivity_over_relaxation_time_1e18_per_ohm_m_s": {"300 K": [0.0046, 0.046, 0.45, 4.1], "600 K": [0.0029, 0.029, 0.29, 2.6], "900 K": [0.002, 0.02, 0.2, 1.9]}, "conductivity_over_relaxation_time_by_axis_1e18_per_ohm_m_s": {"best conducting": {"300 K": [0.0066, 0.066, 0.66, 6.1], "600 K": [0.0044, 0.044, 0.44, 4.1], "900 K": [0.0032, 0.032, 0.31, 3.0]}, "second": {"300 K": [0.005, 0.05, 0.49, 4.2], "600 K": [null, null, null, null], "900 K": [null, null, null, null]}, "third": {"300 K": [0.0022, 0.022, 0.21, 1.9], "600 K": [0.0014, 0.014, 0.13, 1.2], "900 K": [0.001, 0.01, 0.1, 0.95]}}, "fermi_level_below_the_valence_band_top_eV": {"300 K": [-0.16, -0.1, -0.04, 0.03], "600 K": [-0.39, -0.27, -0.15, -0.03], "900 K": [-0.64, -0.46, -0.28, -0.1]}, "conductivity_mass_in_electron_masses": {"300 K": [6.1, 6.1, 6.2, 6.9], "600 K": [9.8, 9.8, 9.9, 11], "900 K": [14, 14, 14, 15]}, "seebeck_mass_in_electron_masses": {"300 K": [7.4, 7.4, 7.4, 7.1], "600 K": [6.1, 6.1, 6.1, 5.8], "900 K": [5.4, 5.4, 5.4, 5.2]}, "highest_power_factor_over_relaxation_time_1e10_W_per_m_K2_s": {"300 K": 11, "600 K": 13, "900 K": 13}, "doping_at_that_power_factor_per_cm3": {"300 K": 9e+20, "600 K": 1e+21, "900 K": 1e+21}, "seebeck_coefficient_at_that_power_factor_microvolt_per_K": {"300 K": 178, "600 K": 222, "900 K": 258}, "gap_of_these_bands_eV": 4.4}, "structure": {"cell": {"a": 5.561, "b": 7.418, "c": 10.814, "alpha": 72.61, "beta": 75.07, "gamma": 68}, "sites": [["Ba", "1a", 0, 0, 0], ["Ba", "1a", 0.0032, 0.5022, 0.4957], ["Ba", "1a", 0.7504, 0.6244, 0.8725], ["Sr", "1a", 0.7507, 0.1268, 0.3742], ["Mo", "1a", 0.2505, 0.3705, 0.1279], ["Mo", "1a", 0.2509, 0.8815, 0.6182], ["Mo", "1a", 0.5009, 0.755, 0.2526], ["Mo", "1a", 0.5023, 0.2474, 0.743], ["O", "1a", 0.0366, 0.1095, 0.5401], ["O", "1a", 0.0513, 0.6073, 0.0522], ["O", "1a", 0.081, 0.1981, 0.1547], ["O", "1a", 0.1098, 0.6926, 0.6445], ["O", "1a", 0.1848, 0.8163, 0.3503], ["O", "1a", 0.19, 0.3037, 0.8444], ["O", "1a", 0.2941, 0.8854, 0.774], ["O", "1a", 0.3152, 0.3676, 0.2806], ["O", "1a", 0.461, 0.7572, 0.0948], ["O", "1a", 0.4605, 0.2431, 0.5867], ["O", "1a", 0.5539, 0.3141, 0.0201], ["O", "1a", 0.5649, 0.8333, 0.5175], ["O", "1a", 0.6545, 0.4285, 0.7215], ["O", "1a", 0.6596, 0.9318, 0.2333], ["O", "1a", 0.6961, 0.5156, 0.3288], ["O", "1a", 0.7055, 0.0152, 0.8218]], "relaxed_in": "r²SCAN", "starting_structure": "a calculated one from the Materials Project"}, "ground_state": {"method": "r²SCAN", "program": "dft", "energy_above_hull_meV_per_atom": 5, "magnetic_order": "none"}, "notes_on_the_results": {"notes": ["The holes are so heavy that they may hop rather than move in bands, which the calculation assumes.", "The bands have a gap of 4.40 eV, against a gap of 4.41 eV without spin–orbit coupling.", "Within 0.3 eV of their top, the valence bands have maxima at Γ (one valley), at Γ (one valley, 0.02 eV lower), at a point near k = (0.01, 0.2, −0.1) (2 valleys, in one spin–orbit branch, 0.09 eV lower), at the zone-boundary point k = (0, 0.5, 0) (one valley, in one spin–orbit branch, 0.17 eV lower) and further off at other points. Here k is in the reciprocal axes of the conventional cell. Valleys with a barrier of under 15 meV between them count as one. Where the coupling parts the spins, a valley that is named for a point may lie beside it. Where two bands cross, the interpolation can make the crossing look like a valley.", "The sums count the calculated bands' states within 1.2 eV of the band edges, with BoltzTraP2's limit on the Fermi function's argument (fd._FD_XMAX) set to 60. For the second set, our script finds the mean squared velocity at each energy in bins of 0.005 meV, on up to eight randomly shifted k-meshes.", "BoltzTraP2 interpolated the bands from 362 k-points that symmetry leaves distinct, and misses further points near the edges by about 1 meV. The crystal's lattice planes lie up to 10.2 Å apart, so each k-point near a band edge was put on a line of 12 across the zone, at right angles to those planes. As a check, the sums were repeated with lines of half as many, and with a Fourier series that is smoother from one line to the next, each time with other random shifts. That changes the given tables of Seebeck coefficients and conductivities by 4% or less, with a coefficient's size taken as at least 86 μV/K and at most 500. Any that it changes by over 5%, or doesn't give, is null, as is an axis's coefficient wherever its conductivity is. So is any mass or power factor that rests on one, or itself changes by over 10%, or whose best doping isn't settled.", "The highest power factor is sought among the dopings of 10¹⁷ to 10²¹ per cm³ that give the coefficient the carriers' own sign, and leave the Fermi level within 0.5 eV of the gap. At 600 and 900 K it is still rising at one of those limits."]}, "run_times": {"this_property": ["r²SCAN+SOC single point with band energies, 2 runs (24 atoms, 24 k-points): 99 s (bands at 53 k-points) and 2.1 min (bands at 77 k-points) on 16 vCPUs (Intel Xeon).", "r²SCAN+SOC single point with band energies, 2 runs (24 atoms, 24 k-points, bands at 135 k-points): 2.5 to 8.6 min each on 16 vCPUs (Intel Xeon).", "BoltzTraP2, band interpolation and Boltzmann transport, 3 runs (24 atoms, 56 bands): from 47 s (182 irreducible k-points) to 75 s (362 irreducible k-points) on 4 vCPUs (AMD EPYC), summing to 3.2 min.", "BoltzTraP2, band interpolation and search for valleys (24 atoms, 56 bands, 98 irreducible k-points): 3 s on 4 vCPUs (AMD EPYC).", "Together these used 4.2 vCPU-hours."]}}